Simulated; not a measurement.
{"formula": "AlF3", "space_group": "Pm-3m", "property": "surface energy and band edges", "of": {"face": "(1 1 0)", "termination": "half a plane of F, with AlF at 1.27 Å beneath it as cut"}, "method": {"name": "r²SCAN on a slab, with HSE06 for the band edges that are marked so", "program": "dft", "known_error": "In our tests on ten faces, ionisation energies were on average 0.4 eV off in HSE06 and 0.8 in r²SCAN, and up to 1.1 and 1.7 too low (MgO), and seven faces' affinities 0.3 and 0.4 eV off on average, and up to 0.9 and 1.2; the surface energy is untested."}, "notes": ["The band edges are the crystal's own, and leave out the face's states in the gap.", "The cut leaves half of one plane on each side, and a face that ends in a whole plane can have very different values.", "The cut breaks 10.9 Al–F (1.80 Å) bonds per nm², for the two new faces together.", "The slab is bare and stoichiometric. A learned potential (PET-OMat) chose its cut and starting positions, from which r²SCAN relaxed it, with its middle held. A reconstruction may have been missed.", "The remaining notes are on the crystal's structure and ground state.", "A real form can lie above another if it is made at high pressure or temperature. DFT can also misrank two forms, as r²SCAN puts rutile above anatase, and hcp Co above bcc.", "The gap of a halide in r²SCAN is typically 25 to 35% too narrow, by our tests."], "caution": "Some of these results are doubtful; see the notes after them.", "structure": {"cell": {"a": 3.596}, "sites": [["Al", "1a", 0, 0, 0], ["F", "3d", 0.5, 0, 0]], "relaxed_in": "r²SCAN", "starting_structure": "a calculated one from the Materials Project", "slab": {"atoms": 32, "thickness_A": 20.3, "surface_cell": {"a": 3.6, "b": 5.09, "gamma": 90.0}}}, "values": {"surface_energy_J_per_m2": 1.09, "ionisation_energy_eV": 12.98, "electron_affinity_eV": 4.32, "ionisation_energy_hse06_eV": 14.18, "electron_affinity_hse06_eV": 4.06, "gap_at_face_eV": 6.58, "filled_surface_states_above_valence_top_eV": 2.08, "tensile_surface_stress_averaged_over_directions_N_per_m": -1.1, "outer_atoms_move_out_from_slab_middle_A": {"F": 0.21}}, "ground_state": {"method": "r²SCAN", "program": "dft", "energy_above_hull_meV_per_atom": 10, "magnetic_order": "none"}, "notes_on_the_results": {"notes": ["The gap is wider than any in our tests, so the band edges may be off by more than in those.", "The surface stress isn't converged with thickness: a thinner slab gives -0.3 N/m.", "The remaining notes are on the crystal's structure and ground state.", "The crystal's relaxation began in space group P321 with 12 atoms in the primitive cell, and ended within 0.03 Å of the higher symmetry of space group Pm-3m.", "The crystal lies 10 meV per atom above another structure of this formula, a measured one (COD 1000467) in space group R-3c."]}, "run_times": {"this_property": ["The learned potential PET-OMat, first guess at the structure, which DFT may not use (4 atoms): 8 s on 4 vCPUs (Intel Xeon).", "The learned potential PET-OMat, screening and relaxations of candidate slabs, 3 runs (at most 128 atoms): from 53 s (1 face) to 4.5 min (7 faces) on 16 vCPUs (AMD EPYC), summing to 7.6 min.", "r²SCAN relaxation in a fixed cell, 6 runs (cell with vacuum): from 7 s (32 atoms, 16 k-points, 5 steps) to 38 s (88 atoms, 6 k-points, 6 steps) on 16 vCPUs (AMD EPYC), summing to 1.7 min.", "r²SCAN single point, 10 runs: from 4 s (8 atoms, 112 k-points) to 34 s (32 atoms, 24 k-points, cell with vacuum) on 4 vCPUs (AMD EPYC), summing to 2.8 min.", "r²SCAN single point, 2 runs (9 k-points, cell with vacuum): 20 s (56 atoms) and 23 s (88 atoms) on 16 vCPUs (AMD EPYC).", "r²SCAN single point with band energies, 3 runs (cell with vacuum): from 16 s (48 atoms, 16 k-points, bands at 17 k-points) to 58 s (88 atoms, 9 k-points, bands at 16 k-points) on 16 vCPUs (AMD EPYC), summing to 1.7 min.", "r²SCAN single point with band energies, 2 runs (4 atoms, bands at 1 k-point): 4 s (108 k-points) and 4 s (128 k-points) on 4 vCPUs (AMD EPYC).", "HSE06 single point with band energies (4 atoms, 108 k-points, bands at 1 k-point): 4 s on 16 vCPUs (AMD EPYC).", "HSE06 single point, 3 runs (cell with vacuum): from 41 s (32 atoms, 9 k-points) to 8.0 min (56 atoms, 4 k-points) on 16 vCPUs (AMD EPYC), summing to 9.5 min.", "Together these used 5.9 vCPU-hours.", "These runs were for 3 cuts of its faces together."]}}